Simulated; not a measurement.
{"formula": "La2Mn3IrSi4", "space_group": "P-4m2", "property": "magnetocrystalline anisotropy and orbital moments", "method": {"name": "r²SCAN with spin–orbit coupling, in the projected form, by second variation, summed by tetrahedra", "program": "dft", "known_error": "On 20 ferromagnetic metals in our tests, given their measured structures and orders, it had the measured easy direction for 16 and the anisotropy constant within a factor of two for 10, but another order can reverse its sign. r²SCAN has no unique form for spins that can tilt. On 60 random magnets with small cells, in the DFT code but with smearing, older PAW data and coarser k-meshes, the spin–orbit part in its multicollinear form, which we trust less, differed from the projected form's by a median of 21%, and had the other sign for 6. In the projected form, second variation came within 10% of self-consistent runs for 56 of the 58 of those that had both."}, "notes": ["These values belong to the calculated collinear order, which may well not be the real one, and another order would have others.", "With so heavy an element, second variation can be a third off a self-consistent result.", "The anisotropy is for 0 K, and includes the dipolar energy. We haven't tested the orbital moments against measurements.", "The remaining notes are on the crystal's structure and ground state.", "r²SCAN can give a metal moments that are too large, or that the real one lacks, and can choose the wrong order."], "values": {"anisotropy_constant_MJ_per_m3": -0.7, "anisotropy_energy_meV_per_magnetic_atom": -0.26, "easy_plane_at_right_angles_to": "c", "direction_is_clear_of_the_k_point_error": true, "field_that_turns_it_out_of_the_plane_T": 7.7, "spin_magnetisation_T": 0.23, "orbital_moments_μB": {"spins along c": {"Mn1": 0.014, "Mn2": 0.015, "Mn3": 0.023, "Ir": -0.032, "Si1": -0.007}, "spins along a": {"Mn1": 0.001, "Mn2": 0.024, "Mn3": 0.051, "Ir": -0.003, "Si1": -0.002}}}, "structure": {"cell": {"a": 4.171, "c": 10.461}, "sites": [["La", "2g", 0, 0.5, 0.2539], ["Mn", "1a", 0, 0, 0], ["Mn", "1b", 0.5, 0.5, 0], ["Mn", "1c", 0.5, 0.5, 0.5], ["Ir", "1d", 0, 0, 0.5], ["Si", "2g", 0, 0.5, 0.6228], ["Si", "2g", 0, 0.5, 0.8647]], "relaxed_in": "r²SCAN", "starting_structure": "a calculated one, made by putting other elements into a structure from the Materials Project or the Crystallography Open Database and relaxing it with the learned potential PET-OMat"}, "ground_state": {"method": "r²SCAN", "program": "dft", "energy_above_hull_meV_per_atom": 8, "magnetic_order": "ferrimagnetic"}, "notes_on_the_results": {"notes": ["In the calculated order, spins are opposed in all of the Mn1–Mn2 pairs at 2.95 Å and in none of the Mn1–Mn1 pairs at 4.17 Å. An element's sites are numbered as they come in the structure. The real crystal's pattern can be another.", "Spin–orbit coupling is added to the collinear state by second variation. In r²SCAN the spin moments within atomic spheres are Mn1 3.60, Mn2 −3.57, Mn3 3.42, Ir 0.10, Si1 −0.06 μB.", "The spins lie in the plane at right angles to c. Along c they cost 0.263 meV per magnetic atom more, so K = −0.70 MJ/m³, to within about 0.10 from the k-points and how they are summed.", "In meV per magnetic atom, the energy along a less that along c is made of −0.286 from spin–orbit coupling in second variation with smearing, +0.000 from removing the smearing and +0.023 from the dipolar fields between the atoms (without a sample's shape). Half the change in each element's spin–orbit energy is La +0.196, Mn +0.201, Ir −0.773, Si −0.005. That splits what two elements cause together equally between them, and would add up to the first part if second order were exact.", "Orbital moments are means over a site's atoms, projected on orthogonalised (Löwdin) atomic orbitals, in second variation, and positive where parallel to the atom's spin.", "As a magnet it has no easy axis, and so no magnetic hardness.", "The dipolar part is summed over the spin density of the run without spin–orbit coupling. It leaves out each atom's field on itself, taking an atom to be all the points that lie nearest to it. With touching spheres as the atoms, it would be +0.024 meV per magnetic atom, in place of +0.023.", "In its projected form, r²SCAN sees the spin density only along the direction that is being tested, so a tilt of the spins away from that direction has no exchange field.", "The finest k-mesh has 5,400 points. The directions' energies are summed on it by tetrahedra, which have no smearing but converge more slowly with the k-mesh. The density, the spin and orbital moments and the elements' shares have a Gaussian smearing of 0.1 eV. The PAW data and the cutoff, of 627 eV, are the defaults of the DFT code."]}, "run_times": {"this_property": ["r²SCAN single point (10 atoms, 200 k-points, spin-polarised): 67 s on 4 vCPUs (Intel Xeon).", "NumPy and SciPy, dipolar sum over the spin density: 12 s on 4 vCPUs (Intel Xeon).", "r²SCAN single point with force-theorem magnetic anisotropy, continued from the converged state, 2 runs (10 atoms, 200 k-points, spin-polarised): 9.9 min (1,600-point k-mesh for the non-self-consistent bands) and 20 min (5,400-point k-mesh for the non-self-consistent bands) on 4 vCPUs (Intel Xeon).", "Together these used 2.1 vCPU-hours."]}}